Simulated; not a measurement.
{"formula": "C12H17Cl3N2Pd", "space_group": "P-1", "property": "electric field gradients and quadrupole couplings", "method": {"name": "r²SCAN+rVV10", "program": "dft", "known_error": "In our tests on 74 crystals, 83 quadrupole couplings of various elements lay typically 10% from the measured ones, and within 25% four times in five, though small ones can be far off."}, "notes": ["The gradients are for atoms at rest. Vzz is the tensor's principal value of largest size. A coupling is the size of eQVzz/h, for the isotope's tabulated quadrupole moment Q (Stone, IAEA, INDC(NDS)-0833, 2021). A site's number counts its element's sites in the structure's order.", "Our tests had no ²H, and no ¹⁴N in a molecule. Where water or a CH₃, NH₃ or NH₄ group turns, a measured coupling is an average, and can be far smaller.", "The remaining notes are on the crystal's structure and ground state.", "In a crystal of molecules, the gap in r²SCAN+rVV10 was typically 35 to 45% narrower than by G₀W₀ in our tests."], "caution": "Some of these results are doubtful; see the notes after them.", "values": {"sites": {"N1": {"Vzz_1e21_V_per_m2": -4.54, "asymmetry": 0.07, "isotope": "14N", "quadrupole_coupling_size_MHz": 2.24, "highest_NQR_line_MHz": 1.72}, "N2": {"Vzz_1e21_V_per_m2": -3.16, "asymmetry": 0.44, "isotope": "14N", "quadrupole_coupling_size_MHz": 1.56, "highest_NQR_line_MHz": 1.34}, "H1": {"Vzz_1e21_V_per_m2": 2.74, "asymmetry": 0.09, "isotope": "2H", "quadrupole_coupling_size_MHz": 0.19, "highest_NQR_line_MHz": 0.146}, "H2": {"Vzz_1e21_V_per_m2": 2.68, "asymmetry": 0.08, "isotope": "2H", "quadrupole_coupling_size_MHz": 0.185, "highest_NQR_line_MHz": 0.143}, "H3": {"Vzz_1e21_V_per_m2": 2.68, "asymmetry": 0.05, "isotope": "2H", "quadrupole_coupling_size_MHz": 0.185, "highest_NQR_line_MHz": 0.141}, "H4": {"Vzz_1e21_V_per_m2": 2.81, "asymmetry": 0.09, "isotope": "2H", "quadrupole_coupling_size_MHz": 0.195, "highest_NQR_line_MHz": 0.15}, "H5": {"Vzz_1e21_V_per_m2": 2.68, "asymmetry": 0.05, "isotope": "2H", "quadrupole_coupling_size_MHz": 0.185, "highest_NQR_line_MHz": 0.141}, "H6": {"Vzz_1e21_V_per_m2": 2.77, "asymmetry": 0.06, "isotope": "2H", "quadrupole_coupling_size_MHz": 0.191, "highest_NQR_line_MHz": 0.147}, "H7": {"Vzz_1e21_V_per_m2": 2.59, "asymmetry": 0.07, "isotope": "2H", "quadrupole_coupling_size_MHz": 0.179, "highest_NQR_line_MHz": 0.137}, "H8": {"Vzz_1e21_V_per_m2": 2.8, "asymmetry": 0.08, "isotope": "2H", "quadrupole_coupling_size_MHz": 0.193, "highest_NQR_line_MHz": 0.149}, "H9": {"Vzz_1e21_V_per_m2": 2.67, "asymmetry": 0.07, "isotope": "2H", "quadrupole_coupling_size_MHz": 0.185, "highest_NQR_line_MHz": 0.142}, "H10": {"Vzz_1e21_V_per_m2": 2.9, "asymmetry": 0.07, "isotope": "2H", "quadrupole_coupling_size_MHz": 0.201, "highest_NQR_line_MHz": 0.154}, "H11": {"Vzz_1e21_V_per_m2": 2.65, "asymmetry": 0.09, "isotope": "2H", "quadrupole_coupling_size_MHz": 0.183, "highest_NQR_line_MHz": 0.141}, "H12": {"Vzz_1e21_V_per_m2": 2.68, "asymmetry": 0.04, "isotope": "2H", "quadrupole_coupling_size_MHz": 0.185, "highest_NQR_line_MHz": 0.141}, "H13": {"Vzz_1e21_V_per_m2": 2.68, "asymmetry": 0.08, "isotope": "2H", "quadrupole_coupling_size_MHz": 0.185, "highest_NQR_line_MHz": 0.143}, "H14": {"Vzz_1e21_V_per_m2": 2.68, "asymmetry": 0.07, "isotope": "2H", "quadrupole_coupling_size_MHz": 0.185, "highest_NQR_line_MHz": 0.142}, "H15": {"Vzz_1e21_V_per_m2": 2.81, "asymmetry": 0.07, "isotope": "2H", "quadrupole_coupling_size_MHz": 0.194, "highest_NQR_line_MHz": 0.149}, "H16": {"Vzz_1e21_V_per_m2": 2.65, "asymmetry": 0.03, "isotope": "2H", "quadrupole_coupling_size_MHz": 0.183, "highest_NQR_line_MHz": 0.139}, "H17": {"Vzz_1e21_V_per_m2": 2.61, "asymmetry": 0.1, "isotope": "2H", "quadrupole_coupling_size_MHz": 0.18, "highest_NQR_line_MHz": 0.14}, "Pd": {"Vzz_1e21_V_per_m2": null}, "C1": {"Vzz_1e21_V_per_m2": 3.32, "asymmetry": 0.09}, "C2": {"Vzz_1e21_V_per_m2": 3.02, "asymmetry": 0.16}, "C3": {"Vzz_1e21_V_per_m2": 3.0, "asymmetry": 0.24}, "C4": {"Vzz_1e21_V_per_m2": 1.06, "asymmetry": 0.99}, "C5": {"Vzz_1e21_V_per_m2": 3.4, "asymmetry": 0.19}, "C6": {"Vzz_1e21_V_per_m2": 2.7, "asymmetry": 0.33}, "C7": {"Vzz_1e21_V_per_m2": 3.36, "asymmetry": 0.13}, "C8": {"Vzz_1e21_V_per_m2": 3.64, "asymmetry": 0.14}, "C9": {"Vzz_1e21_V_per_m2": 2.5, "asymmetry": 0.29}, "C10": {"Vzz_1e21_V_per_m2": 3.63, "asymmetry": 0.38}, "C11": {"Vzz_1e21_V_per_m2": -3.82, "asymmetry": 0.52}, "C12": {"Vzz_1e21_V_per_m2": 2.15, "asymmetry": 0.57}, "Cl1": {"Vzz_1e21_V_per_m2": 19.4, "asymmetry": 0.11, "Vzz_axis": "towards a neighbouring Pd", "isotope": "35Cl", "quadrupole_coupling_size_MHz": 38.3, "highest_NQR_line_MHz": 19.2}, "Cl2": {"Vzz_1e21_V_per_m2": 17.4, "asymmetry": 0.22, "Vzz_axis": "towards a neighbouring Pd", "isotope": "35Cl", "quadrupole_coupling_size_MHz": 34.4, "highest_NQR_line_MHz": 17.4}, "Cl3": {"Vzz_1e21_V_per_m2": 34.3, "asymmetry": 0.15, "Vzz_axis": "towards a neighbouring C", "isotope": "35Cl", "quadrupole_coupling_size_MHz": 67.8, "highest_NQR_line_MHz": 34.0}}}, "structure": {"cell": {"a": 7.578, "b": 10.366, "c": 10.493, "alpha": 116.05, "beta": 101.31, "gamma": 90.37}, "sites": [["N", "2i", 0.1504, 0.381, 0.2432], ["N", "2i", 0.2804, 0.6336, 0.2368], ["H", "2i", 0.0081, 0.33, 0.3714], ["H", "2i", 0.0912, 0.1809, 0.2391], ["H", "2i", 0.0409, 0.2965, 0.0194], ["H", "2i", 0.1013, 0.741, 0.8151], ["H", "2i", 0.1532, 0.546, 0.0166], ["H", "2i", 0.1907, 0.9585, 0.2652], ["H", "2i", 0.2146, 0.2028, 0.0678], ["H", "2i", 0.1964, 0.7733, 0.5164], ["H", "2i", 0.2715, 0.129, 0.5262], ["H", "2i", 0.2795, 0.9426, 0.7786], ["H", "2i", 0.2992, 0.4448, 0.456], ["H", "2i", 0.3089, 0.3276, 0.9406], ["H", "2i", 0.3832, 0.3017, 0.3189], ["H", "2i", 0.3892, 0.5894, 0.0543], ["H", "2i", 0.4202, 0.4809, 0.3437], ["H", "2i", 0.449, 0.3903, 0.116], ["H", "2i", 0.4679, 0.2731, 0.7297], ["Pd", "2i", 0.0483, 0.5804, 0.2756], ["C", "2i", 0.0281, 0.281, 0.2605], ["C", "2i", 0.1738, 0.311, 0.0901], ["C", "2i", 0.2824, 0.5442, 0.084], ["C", "2i", 0.3133, 0.39, 0.0567], ["C", "2i", 0.325, 0.4047, 0.3473], ["C", "2i", 0.3226, 0.0202, 0.3125], ["C", "2i", 0.3318, 0.8294, 0.5642], ["C", "2i", 0.3698, 0.1144, 0.4595], ["C", "2i", 0.377, 0.9243, 0.7112], ["C", "2i", 0.4212, 0.7205, 0.3206], ["C", "2i", 0.4505, 0.0011, 0.2292], ["C", "2i", 0.4569, 0.8101, 0.4767], ["Cl", "2i", 0.0491, 0.1997, 0.701], ["Cl", "2i", 0.2323, 0.4853, 0.7027], ["Cl", "2i", 0.3933, 0.8772, 0.0465]], "relaxed_in": "r²SCAN+rVV10", "starting_structure": "a measured one from the Crystallography Open Database"}, "ground_state": {"method": "r²SCAN+rVV10", "program": "dft", "energy_above_hull_meV_per_atom": 196, "magnetic_order": "none"}, "notes_on_the_results": {"notes": ["In 10²¹ V/m², Vzz comes out as −11.5 (asymmetry 0.40) at Pd. That isn't given as a value, since it's what is left of large parts that cancel, on which our codes have disagreed.", "By Löwdin's projections, Cl1's p orbital along the axis of Vzz holds 1.64 electrons, and the two across it 1.95 each on average; Cl2's p orbital along the axis of Vzz holds 1.66 electrons, and the two across it 1.95 each on average; Cl3's p orbital along the axis of Vzz holds 1.28 electrons, and the two across it 1.93 each on average. These counts move charge from anions to cations, so they compare only between sites with like neighbours, and to about 0.03 electron. In our tests such counts followed large changes of a gradient, but not always those of about 10%.", "Where the asymmetry is near 1, Vzz's sign and axis say little.", "The remaining notes are on the crystal's structure and ground state.", "Its volume ends 6% smaller than in the measured structure from which it began. The calculation leaves out thermal and zero-point expansion."]}, "run_times": {"this_property": ["r²SCAN+rVV10 single point with electric field gradients (70 atoms, 60 k-points): 49 s on 16 vCPUs (Intel Xeon).", "r²SCAN+rVV10 single point (70 atoms, 60 k-points): 83 s on 16 vCPUs (Intel Xeon).", "Together these used 35 vCPU-minutes."]}}